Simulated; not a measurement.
{"series": "Monolayers with Nb on the site of a cation beside Cl on the site of an anion", "what_changes": "the host", "about": "These values are gathered from the members' own records, and the series may have further members that aren't given here. A pair of members is compared in the methods that have both. The methods disagree on it if two put it in opposite orders, each by more than any stated margin, and it's otherwise too close to tell if one is within that margin. Signs are counted likewise. A percentage is null where the mean size is within the margin. Agreement between methods doesn't show that they're right.", "quantities": [{"quantity": "the neutral defect's formation energy, with every element from its own phase, in eV", "methods_and_checks": ["Plane-wave DFT, of single defects or pairs in free-standing monolayers, in cells of 72 to 252 sites at Γ, with no spin–orbit coupling. Each charge's lowest shape and spin was searched for, and charged cells are corrected to a lone defect. HSE06, r²SCAN+rVV10 and rev-vdW-DF2 are relaxed on their own lattices. The screened hybrid, whose exact exchange follows the sheet's screening, is a single point on HSE06's structure. X_Y is X on a site of Y, v a vacancy, ad an adatom and i an interstitial. The levels missed their lab check, by about 15% of the gap against 12 that were measured on substrates, and ordered those no better than chance. HSE06's type of doping was right in 24 of 26 cases. No formation energy was checked against a measurement."], "members": [{"member": "Nb_Mo–Cl_S in MoS₂", "HSE06": -0.9, "r²SCAN+rVV10": -1.13, "rev-vdW-DF2": -0.88}, {"member": "Nb_W–Cl_S in WS₂", "HSE06": -0.91, "r²SCAN+rVV10": -1.18, "rev-vdW-DF2": -0.92}, {"member": "Nb_Mo–Cl_Se in MoSe₂", "HSE06": -1.14, "r²SCAN+rVV10": -1.43, "rev-vdW-DF2": -1.23}, {"member": "Nb_Hf–Cl_S in HfS₂", "HSE06": 1.93, "r²SCAN+rVV10": 1.77, "rev-vdW-DF2": 1.73}], "agreement": {"margin": 0.1, "all methods": {"on_each_member's_sign": {"agree": 4, "disagree": 0}, "on_each_pair's_order": {"agree": 5, "disagree": 0, "too_close_to_tell": 1}}, "r²SCAN+rVV10 against HSE06": {"on_each_member's_sign": {"agree": 4, "disagree": 0}, "on_each_pair's_order": {"agree": 5, "disagree": 0, "too_close_to_tell": 1}, "mean_difference": -0.237, "mean_absolute_difference_as_percent_of_the_mean_size": 19.5, "mean_absolute_difference_in_changes_between_members_as_percent_of_their_mean_size": 4.7}, "rev-vdW-DF2 against HSE06": {"on_each_member's_sign": {"agree": 4, "disagree": 0}, "on_each_pair's_order": {"agree": 5, "disagree": 0, "too_close_to_tell": 1}, "mean_difference": -0.07, "mean_absolute_difference_as_percent_of_the_mean_size": 6.6, "mean_absolute_difference_in_changes_between_members_as_percent_of_their_mean_size": 8.0}}}, {"quantity": "the (+1/0) level, in eV above the middle of each method's own gap", "methods_and_checks": ["Plane-wave DFT, of single defects or pairs in free-standing monolayers, in cells of 72 to 252 sites at Γ, with no spin–orbit coupling. Each charge's lowest shape and spin was searched for, and charged cells are corrected to a lone defect. HSE06, r²SCAN+rVV10 and rev-vdW-DF2 are relaxed on their own lattices. The screened hybrid, whose exact exchange follows the sheet's screening, is a single point on HSE06's structure. X_Y is X on a site of Y, v a vacancy, ad an adatom and i an interstitial. The levels missed their lab check, by about 15% of the gap against 12 that were measured on substrates, and ordered those no better than chance. HSE06's type of doping was right in 24 of 26 cases. No formation energy was checked against a measurement."], "members": [{"member": "Nb_Mo–Cl_S in MoS₂", "note": "HSE06's gap is 2.22 eV.", "HSE06": -1.32, "screened hybrid": -1.28}, {"member": "Nb_W–Cl_S in WS₂", "note": "No such level was found in or near the gap."}, {"member": "Nb_Mo–Cl_Se in MoSe₂", "note": "No such level was found in or near the gap."}, {"member": "Nb_Hf–Cl_S in HfS₂", "note": "HSE06's gap is 2.18 eV.", "HSE06": 0.23, "screened hybrid": 0.19, "r²SCAN+rVV10": 0.15, "rev-vdW-DF2": 0.15}], "agreement": {"margin": 0.1, "all methods": {"on_each_member's_sign": {"agree": 2, "disagree": 0}, "on_each_pair's_order": {"agree": 1, "disagree": 0}}, "screened hybrid against HSE06": {"on_each_member's_sign": {"agree": 2, "disagree": 0}, "on_each_pair's_order": {"agree": 1, "disagree": 0}, "mean_difference": 0.0, "mean_absolute_difference_as_percent_of_the_mean_size": 5.2, "mean_absolute_difference_in_changes_between_members_as_percent_of_their_mean_size": 5.2}}}, {"quantity": "the (0/-1) level, in eV above the middle of each method's own gap", "methods_and_checks": ["Plane-wave DFT, of single defects or pairs in free-standing monolayers, in cells of 72 to 252 sites at Γ, with no spin–orbit coupling. Each charge's lowest shape and spin was searched for, and charged cells are corrected to a lone defect. HSE06, r²SCAN+rVV10 and rev-vdW-DF2 are relaxed on their own lattices. The screened hybrid, whose exact exchange follows the sheet's screening, is a single point on HSE06's structure. X_Y is X on a site of Y, v a vacancy, ad an adatom and i an interstitial. The levels missed their lab check, by about 15% of the gap against 12 that were measured on substrates, and ordered those no better than chance. HSE06's type of doping was right in 24 of 26 cases. No formation energy was checked against a measurement."], "members": [{"member": "Nb_Mo–Cl_S in MoS₂", "note": "HSE06's gap is 2.22 eV.", "HSE06": 1.2, "screened hybrid": 1.21, "r²SCAN+rVV10": 1.14, "rev-vdW-DF2": 1.15}, {"member": "Nb_W–Cl_S in WS₂", "note": "HSE06's gap is 2.36 eV. At the charge -1, r²SCAN+rVV10 has another shape or spin than HSE06, and rev-vdW-DF2 starts from that.", "HSE06": 1.33, "screened hybrid": 1.32, "r²SCAN+rVV10": 1.28, "rev-vdW-DF2": 1.24}, {"member": "Nb_Mo–Cl_Se in MoSe₂", "note": "HSE06's gap is 1.98 eV.", "HSE06": 0.96, "screened hybrid": 1.01, "r²SCAN+rVV10": 1.0, "rev-vdW-DF2": 1.01}, {"member": "Nb_Hf–Cl_S in HfS₂", "note": "HSE06's gap is 2.18 eV.", "HSE06": 0.91, "screened hybrid": 0.88, "r²SCAN+rVV10": 0.74, "rev-vdW-DF2": 0.59}], "agreement": {"margin": 0.1, "all methods": {"on_each_member's_sign": {"agree": 4, "disagree": 0}, "on_each_pair's_order": {"agree": 4, "disagree": 0, "too_close_to_tell": 2}}, "screened hybrid against HSE06": {"on_each_member's_sign": {"agree": 4, "disagree": 0}, "on_each_pair's_order": {"agree": 5, "disagree": 0, "too_close_to_tell": 1}, "mean_difference": 0.005, "mean_absolute_difference_as_percent_of_the_mean_size": 2.3, "mean_absolute_difference_in_changes_between_members_as_percent_of_their_mean_size": 17.3}, "r²SCAN+rVV10 against HSE06": {"on_each_member's_sign": {"agree": 4, "disagree": 0}, "on_each_pair's_order": {"agree": 5, "disagree": 0, "too_close_to_tell": 1}, "mean_difference": -0.06, "mean_absolute_difference_as_percent_of_the_mean_size": 7.3, "mean_absolute_difference_in_changes_between_members_as_percent_of_their_mean_size": 42.7}, "rev-vdW-DF2 against HSE06": {"on_each_member's_sign": {"agree": 4, "disagree": 0}, "on_each_pair's_order": {"agree": 4, "disagree": 0, "too_close_to_tell": 2}, "mean_difference": -0.103, "mean_absolute_difference_as_percent_of_the_mean_size": 11.6, "mean_absolute_difference_in_changes_between_members_as_percent_of_their_mean_size": 76.7}}}]}